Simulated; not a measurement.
{"material": "Re(0001) on SrF₂(110) (fluorite structure)", "family": "metal films on oxides and halides", "design": {"metal": "Re(0001)", "substrate": "SrF2(110)"}, "interface": "Re(0001) on SrF₂(110) (fluorite structure)", "metal_structure": "hcp", "model": "A clean film on a clean face, at 0 K. It is strained to a common cell with at least six of its atoms to a layer, and never to a smaller one or a multiple of that, even where the two lattices match, so it usually meets the face at many different sites. The work of adhesion is the work to part them, or twice the metal's surface energy if that is less. The contact angle follows from it by the Young–Dupré equation.", "method": "r²SCAN+rVV10 with PAW at 450 eV, in the DFT code. The learned potential PET-MAD searched for the face's reconstruction and the film's placing, and DFT relaxed the lowest that it found, with the ceramic's lower half held and the film's outer layers rigid. There is no dipole correction. Each material's crystal and surface energy, and an insulator's band edges, were calculated once beforehand, and aren't among this design's timed runs.", "check_against_measurements": {"summary": "The work of adhesion was compared with published wetting, mostly read at second hand (Harding 1970, Ogino 1973, Li 1992, Gladkikh 2015, and others). Nearly all is of liquid drops, whose works were divided by 0.78, the median ratio of the liquids' measured tensions to the calculated surface energies. On 46 pairs, changes were 0.73 J/m² off, against 0.84 for predicting none, but changes of substrate alone were no better than predicting none, and Fe, Co and Ni on silica came out about 1 J/m² too low. So the least change is supported only for a change of metal. A single contact angle, fitted to all pairs, does better, at 0.60. Pairs that reacted in the laboratory were left out, though some are allowed here, such as Ti on MgO. The angle was not scored, and the height and the barrier are unchecked. Three pairs that were found later, on Y₂O₃ and BaTiO₃, were missed by 0.4 to 0.6 J/m², and leave those figures nearly as they are. Only 16 of the listed crystals were compared, so the rest are unchecked, as are films of Sb, Bi and compounds.", "properties": {"work of adhesion": {"bar": "missed, with an error in a change of 0.73 J/m² where at most 0.45 was allowed, and 73% of signs right where 80% were needed", "least_change_taken_as_resolved": "0.8 J/m²"}}, "failed": {"a work of adhesion's change between two substrates": "an error in a change of 0.68 J/m², against a bar of 0.45 and 0.60 for predicting no change"}}, "work_of_adhesion_J_per_m2": 0.51, "work_to_part_J_per_m2": 0.51, "work_to_part_before_sides_relax_J_per_m2": 0.94, "work_to_part_by_PET_MAD_J_per_m2": 0.33, "given_back_as_sides_relax_J_per_m2": {"film": 0.11, "ceramic": 0.32}, "contact_angle_degrees": 147, "metal_surface_energy_J_per_m2": 3.21, "ceramic_surface_energy_mean_of_both_faces_J_per_m2": 0.75, "first_layer_above_highest_ceramic_atom_angstrom": 2.37, "first_layer_to_nearest_ceramic_atom": {"Re–F": {"least_angstrom": 2.19, "mean_angstrom": 3.31, "film_atoms": 11, "film_atoms_near_the_least": 2, "near_means_within_angstrom": 0.35}, "Re–Sr": {"least_angstrom": 3.36, "mean_angstrom": 3.75, "film_atoms": 11, "film_atoms_near_the_least": 4, "near_means_within_angstrom": 0.35}}, "in_the_top_angstrom_of_a_cell_of_the_bare_face": "2 F and 1 Sr", "area_angstrom2": 70.5, "film_principal_strains": [0.0203, -0.0432], "angle_as_laid_between_film_shortest_in_plane_bond_and_face_shortest_repeat_degrees": 11.4, "k_mesh": [4, 3, 1], "electron_barrier_with_HSE06_edges_eV": 3.69, "ceramic_HSE06_gap_on_its_mesh_eV": 9.11, "barrier_range_over_the_middle_atoms_eV": 0.73, "barrier_definition": "The bulk's HSE06 conduction edge, lined up on the electrostatic potential at the slab's middle atoms, less the slab's r²SCAN+rVV10 Fermi level. The range is the span of those atoms' line-ups. That span is between single sites of a thin, relaxed slab, and isn't the mean's error. In 173 test designs the innermost atoms alone moved the mean by at most about 0.25 eV.", "bulk_HSE06_and_r2SCAN_edges_seconds_on_16_CPUs": 8, "structure_relaxed_by_PET_MAD": {"cell_angstrom": [[4.075, 5.763, 0.0], [-8.151, 5.763, 0.0], [0.0, 0.0, 28.968]], "elements": ["F", "F", "F", "Sr", "Sr", "Sr", "F", "F", "F", "F", "F", "F", "Sr", "Sr", "Sr", "F", "F", "F", "F", "F", "F", "Sr", "Sr", "Sr", "F", "F", "F", "F", "F", "F", "Sr", "Sr", "Sr", "F", "F", "F", "F", "F", "F", "Sr", "Sr", "Sr", "F", "F", "F", "Re", "Re", "Re", "Re", "Re", "Re", "Re", "Re", "Re", "Re", "Re", "Re", "Re", "Re", "Re", "Re", "Re", "Re", "Re", "Re", "Re", "Re", "Re", "Re", "Re", "Re", "Re", "Re", "Re", "Re", "Re", "Re", "Re", "Re", "Re", "Re", "Re", "Re", "Re", "Re", "Re", "Re", "Re", "Re"], "positions_angstrom": [[-6.113, 4.409, 5.5], [2.038, 4.409, 5.5], [-2.037, 4.409, 5.5], [-4.076, 5.767, 5.627], [-0.001, 0.003, 5.627], [-0.001, 5.767, 5.627], [-2.037, 7.124, 5.502], [-6.112, 7.124, 5.502], [2.038, 7.124, 5.502], [-4.076, 7.207, 7.546], [-0.001, 1.444, 7.546], [-0.001, 7.207, 7.546], [-2.04, 8.648, 7.472], [2.035, 2.885, 7.472], [-2.04, 2.885, 7.472], [-4.076, 10.085, 7.543], [-0.001, 4.322, 7.543], [-4.076, 4.322, 7.543], [-6.113, 4.322, 9.581], [2.038, 4.322, 9.581], [-2.038, 4.322, 9.581], [-4.075, 5.763, 9.581], [0.0, 0.0, 9.581], [0.0, 5.763, 9.581], [-2.038, 7.204, 9.581], [-6.113, 7.204, 9.581], [-2.038, 1.441, 9.581], [-3.946, 7.191, 11.686], [-0.047, 1.449, 11.594], [-0.121, 7.182, 11.704], [-2.035, 8.65, 11.557], [2.041, 2.849, 11.644], [-2.056, 2.898, 11.644], [-3.971, 10.091, 11.704], [0.026, 4.306, 11.595], [-4.186, 4.336, 11.672], [-5.813, 4.177, 14.503], [2.056, 4.326, 13.585], [-2.038, 4.505, 13.487], [-4.066, 5.751, 13.683], [3.969, 5.834, 13.612], [0.055, 5.673, 13.62], [-2.196, 7.172, 14.496], [-6.128, 6.901, 13.408], [1.983, 7.17, 13.579], [-0.459, 5.074, 16.854], [-1.227, 2.49, 16.798], [2.101, 5.634, 16.838], [-2.334, 7.167, 16.626], [-3.064, 4.541, 16.869], [0.278, 7.702, 16.85], [-4.216, 9.32, 16.826], [-4.939, 6.726, 16.864], [-1.591, 9.876, 16.619], [-6.79, 8.769, 16.802], [-7.541, 6.18, 16.847], [-0.888, 6.657, 18.947], [-1.604, 4.014, 18.999], [1.723, 7.172, 18.988], [-2.685, 8.732, 18.844], [-3.439, 6.146, 18.967], [-4.217, 3.515, 18.971], [-4.562, 10.834, 18.992], [-5.305, 8.228, 18.994], [-6.036, 5.562, 18.951], [0.99, 4.548, 18.991], [-7.904, 7.7, 18.98], [-0.483, 5.09, 21.243], [-1.224, 2.471, 21.243], [2.11, 5.614, 21.243], [-2.336, 7.186, 21.243], [-3.076, 4.566, 21.243], [0.258, 7.71, 21.243], [-4.188, 9.282, 21.243], [-4.929, 6.662, 21.243], [-1.594, 9.806, 21.243], [-6.781, 8.758, 21.243], [-7.522, 6.138, 21.243], [-0.854, 6.662, 23.468], [-1.595, 4.043, 23.468], [1.74, 7.186, 23.468], [-2.706, 8.758, 23.468], [-3.447, 6.138, 23.468], [-4.188, 3.519, 23.468], [-4.558, 10.854, 23.468], [-5.299, 8.234, 23.468], [-6.04, 5.614, 23.468], [0.999, 4.566, 23.468], [-7.893, 7.71, 23.468]]}, "structure_relaxed_by_DFT": {"cell_angstrom": [[4.075, 5.763, 0.0], [-8.151, 5.763, 0.0], [0.0, 0.0, 28.968]], "elements": ["F", "F", "F", "Sr", "Sr", "Sr", "F", "F", "F", "F", "F", "F", "Sr", "Sr", "Sr", "F", "F", "F", "F", "F", "F", "Sr", "Sr", "Sr", "F", "F", "F", "F", "F", "F", "Sr", "Sr", "Sr", "F", "F", "F", "F", "F", "F", "Sr", "Sr", "Sr", "F", "F", "F", "Re", "Re", "Re", "Re", "Re", "Re", "Re", "Re", "Re", "Re", "Re", "Re", "Re", "Re", "Re", "Re", "Re", "Re", "Re", "Re", "Re", "Re", "Re", "Re", "Re", "Re", "Re", "Re", "Re", "Re", "Re", "Re", "Re", "Re", "Re", "Re", "Re", "Re", "Re", "Re", "Re", "Re", "Re", "Re"], "positions_angstrom": [[-6.113, 4.409, 5.5], [2.038, 4.409, 5.5], [-2.037, 4.409, 5.5], [-4.076, 5.767, 5.627], [-0.001, 0.003, 5.627], [-0.001, 5.767, 5.627], [-2.037, 7.124, 5.502], [-6.112, 7.124, 5.502], [2.038, 7.124, 5.502], [-4.076, 7.207, 7.546], [-0.001, 1.444, 7.546], [-0.001, 7.207, 7.546], [-2.04, 8.648, 7.472], [2.035, 2.885, 7.472], [-2.04, 2.885, 7.472], [-4.076, 10.085, 7.543], [-0.001, 4.322, 7.543], [-4.076, 4.322, 7.543], [-6.113, 4.322, 9.581], [2.038, 4.322, 9.581], [-2.038, 4.322, 9.581], [-4.075, 5.763, 9.581], [0.0, 0.0, 9.581], [0.0, 5.763, 9.581], [-2.038, 7.204, 9.581], [-6.113, 7.204, 9.581], [-2.038, 1.441, 9.581], [-3.948, 7.191, 11.663], [-0.048, 1.456, 11.565], [-0.108, 7.196, 11.668], [-2.037, 8.646, 11.603], [2.041, 2.846, 11.637], [-2.054, 2.899, 11.627], [-3.984, 10.079, 11.67], [0.034, 4.302, 11.568], [-4.19, 4.325, 11.642], [-5.871, 4.184, 14.403], [2.043, 4.346, 13.543], [-2.033, 4.553, 13.379], [-4.072, 5.737, 13.643], [3.971, 5.814, 13.574], [0.05, 5.705, 13.585], [-2.166, 7.162, 14.404], [-6.134, 6.868, 13.329], [1.999, 7.159, 13.53], [-0.471, 5.061, 16.842], [-1.238, 2.486, 16.783], [2.099, 5.628, 16.799], [-2.339, 7.152, 16.597], [-3.09, 4.538, 16.837], [0.262, 7.691, 16.817], [-4.196, 9.31, 16.811], [-4.931, 6.711, 16.85], [-1.599, 9.869, 16.581], [-6.776, 8.751, 16.792], [-7.535, 6.162, 16.832], [-0.885, 6.648, 18.888], [-1.61, 4.003, 18.942], [1.722, 7.162, 18.914], [-2.691, 8.73, 18.805], [-3.44, 6.131, 18.911], [-4.222, 3.508, 18.906], [-4.564, 10.833, 18.926], [-5.305, 8.218, 18.945], [-6.038, 5.566, 18.911], [0.988, 4.544, 18.917], [-7.905, 7.697, 18.909], [-0.472, 5.107, 21.218], [-1.214, 2.487, 21.218], [2.121, 5.631, 21.218], [-2.325, 7.202, 21.218], [-3.066, 4.583, 21.218], [0.268, 7.726, 21.218], [-4.177, 9.298, 21.218], [-4.918, 6.679, 21.218], [-1.584, 9.822, 21.218], [-6.771, 8.774, 21.218], [-7.512, 6.155, 21.218], [-0.843, 6.678, 23.443], [-1.584, 4.059, 23.443], [1.75, 7.202, 23.443], [-2.695, 8.774, 23.443], [-3.436, 6.155, 23.443], [-4.177, 3.535, 23.443], [-4.548, 10.87, 23.443], [-5.289, 8.25, 23.443], [-6.03, 5.631, 23.443], [1.009, 4.583, 23.443], [-7.882, 7.726, 23.443]]}, "notes_on_the_results": {"warnings": ["The ceramic's top, from which the height is taken, is at its highest F, and 0.74 Å above the bare face's. Of the atoms in its outer 1 Å, 2 of 6 F have risen by 0.74 to 0.76 Å, 1 of 3 Sr has risen by 0.11 Å and 3 of 6 F have sunk by 0.11 to 0.32 Å. The rest have kept their heights within 0.1 Å."]}, "run_times": ["search of a film's placings with PET-MAD (89 atoms): 84 s on 16 vCPUs (AMD EPYC).", "r²SCAN+rVV10 relaxation of a slab, 5 runs (44 to 89 atoms): 38 to 690 s each on 16 vCPUs (AMD EPYC, Intel Xeon).", "r²SCAN+rVV10 levels of a slab (89 atoms): 66 s on 16 vCPUs (AMD EPYC)."]}